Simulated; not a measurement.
{"formula": "RbLiF3", "space_group": "P2_1/c", "property": "band gap", "method": {"name": "HSE06, without phonons or spin–orbit coupling, but for the values that name the coupling", "program": "dft", "known_error": "In our tests on 150 semiconductors to which it gave 1 to 4 eV, HSE06 missed the measured gap by 0.3 eV on average, and was up to about 1 eV too narrow in ionic ones."}, "notes": ["HSE06's band edges were sought on its k-mesh, at points where the ground state's bands lie at or near their edges, and where its own levels pointed to a narrower gap. So a place that symmetry doesn't fix is usually taken from those bands, and is only rough.", "Coordinates of k are in the reciprocal axes of the conventional cell."], "structure": {"cell": {"a": 7.386, "b": 5.969, "c": 7.811, "beta": 119.2}, "sites": [["Rb", "4e", 0.221, 0.2443, 0.1041], ["Li", "4e", 0.1704, 0.7415, 0.8316], ["F", "4e", 0.0102, 0.0003, 0.7523], ["F", "4e", 0.2598, 0.7337, 0.622], ["F", "4e", 0.4364, 0.5843, 0.0379]], "relaxed_in": "r²SCAN", "starting_structure": "a calculated one from the Alexandria database"}, "values": {"band_gap_eV": 2.68, "gap_type": "indirect, but nearly direct", "valence_top_at": "Γ", "conduction_bottom_at": "near k = (0.26, 0, −0.45)", "least_direct_gap_eV": 2.69, "least_direct_gap_at": "Γ", "band_gap_with_spin_orbit_eV": 2.68}, "ground_state": {"method": "r²SCAN", "program": "dft", "energy_above_hull_meV_per_atom": 68, "band_gap_eV": 1.67, "magnetic_order": "none"}, "notes_on_the_results": {"notes": ["Spin–orbit coupling doesn't change the gap in r²SCAN on this structure, and so is taken not to change HSE06's."]}, "run_times": {"this_property": ["HSE06 single point with band energies (20 atoms, 36 k-points, bands at 7 k-points): 25 s on 16 vCPUs (Intel Xeon).", "r²SCAN+SOC single point with band energies (20 atoms, 36 k-points, with a search for the band edges over many further k-points): 16 s on 16 vCPUs (Intel Xeon).", "Together these used 11 vCPU-minutes.", "Of these, the runs added for a study of the band edges with spin–orbit coupling (methods run: r²SCAN+SOC) used 4.3 vCPU-minutes.", "A calculation may also rest on runs that weren't added for it."]}}